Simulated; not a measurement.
{"formula": "K7SrGd2B15O30", "space_group": "R32", "property": "refractive index and optical absorption", "method": {"name": "r²SCAN by independent particles, moved to HSE06's gap, without excitons, local fields, phonons or spin–orbit coupling", "program": "dft", "known_error": "We have no test on magnets, and in our tests on 54 other crystals with direct gaps over 1.2 eV, it missed the refractive index measured below the gap by 3% on average."}, "notes": ["In a magnet one shift for all transitions is crude, and those within an ion's own shell, which colour many such crystals, are missing. r²SCAN misplaces the f levels of Gd, so the transitions from or to them are unreliable.", "The onsets share the error of HSE06's gap. In our tests on 19 crystals other than halides to which it gave over 6 eV, HSE06 missed the measured gap, mostly an edge of absorption, by 0.65 eV on average, and was usually too narrow.", "The remaining notes are on the crystal's structure and ground state.", "The gap in r²SCAN is typically 20 to 30% too narrow, by our tests.", "r²SCAN can choose the wrong magnetic order, or give one to a crystal that really has none."], "caution": "The crystal's structure or ground state is in some doubt; see the notes after the results.", "values": {"refractive_index_at_long_wavelengths": 1.54, "electronic_permittivity": 2.37, "refractive_index_at_589_nm": 1.55, "birefringence_at_long_wavelengths": 0.003, "birefringence_at_589_nm": 0.003, "abbe_number": 70, "onset_of_direct_absorption_at_1_per_μm_eV": 6.9, "onset_above_band_gap_eV": 0.8, "onset_of_direct_absorption_at_10_per_μm_eV": 7.72, "direct_absorption_at_589_nm_per_μm": 0, "efficiency_of_an_ideal_solar_cell_0.5_μm_thick_by_direct_absorption_percent": 0.0}, "structure": {"cell": {"a": 13.175, "c": 15.469}, "sites": [["K", "3a", 0, 0, 0], ["K", "9d", 0.4867, 0, 0], ["K", "9e", 0.4651, 0, 0.5], ["Sr", "3b", 0, 0, 0.5], ["Gd", "6c", 0, 0, 0.2719], ["B", "9d", 0.746, 0, 0], ["B", "18f", 0.0799, 0.5478, 0.2829], ["B", "18f", 0.1, 0.8715, 0.1307], ["O", "18f", 0.004, 0.8136, 0.0773], ["O", "18f", 0.0055, 0.4739, 0.2182], ["O", "18f", 0.038, 0.5999, 0.339], ["O", "18f", 0.043, 0.1446, 0.622], ["O", "18f", 0.0599, 0.1653, 0.196]], "relaxed_in": "r²SCAN", "starting_structure": "a measured one from the Crystallography Open Database"}, "ground_state": {"method": "r²SCAN", "program": "dft", "energy_above_hull_meV_per_atom": 5, "magnetic_order": "ferromagnetic", "kind_of_order_is_decided_in_this_method": false}, "notes_on_the_results": {"notes": ["Every transition is moved up by 1.26 eV, which makes the least direct gap 6.10 eV, as in HSE06. That is also its band gap.", "The transition across r²SCAN's least direct gap, at Γ, is weak: its Kane energy 2|p|²/m is 0.07 eV, as a mean over polarisations (0.11 across c and 0.00 along c). That is summed over the 4 transitions within about 0.03 eV of the lowest. The first transition at that point whose mean Kane energy is 1 eV or more lies 1.22 eV higher.", "Direct absorption that is under 1 per μm, but can still matter in a thick piece, begins at the least direct gap of 6.10 eV.", "Some polarisation reaches 1 per μm at 6.84 eV, and at 6.96 eV all of them do, a spread of 0.12 eV. By axis, it is first reached at 6.96 eV across c and 6.84 eV along c.", "Up to 13 eV, the mean ε₂, smoothed by 0.1 eV, has a peak of 2.2 at 11.3 eV.", "The remaining notes are on the crystal's structure and ground state.", "The magnetic order is undecided, since the lowest states are too close to rank with confidence. The spins lie 7.1 Å or more apart and hardly couple, so they would be paramagnetic at all but the lowest temperatures."]}, "run_times": {"this_property": ["HSE06 single point with band energies (55 atoms, 2×2×2 k-mesh, bands at 1 k-point, spin-polarised): 68 s on 32 vCPUs (AMD EPYC).", "r²SCAN single point with independent-particle optics (55 atoms, 54 k-points, 368 bands, k·p interpolation between the k-points, spin-polarised): 2.7 min on 16 vCPUs (AMD EPYC).", "r²SCAN single point with independent-particle optics (55 atoms, 54 k-points, 1 k-point for the optics, 132 empty bands, spin-polarised): 2.9 min on 16 vCPUs (AMD EPYC).", "Together these used 2.1 vCPU-hours."]}}